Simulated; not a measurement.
{"formula": "Cu2CdSnSe3S", "space_group": "Cm", "property": "second-order optical susceptibility", "method": {"name": "r²SCAN perturbation theory to third order, for the electrons at low frequency with the ions held", "program": "The DFT code, with our own scripts for the figures over directions", "known_error": "The error of these figures isn't known, since our tests against measurement counted no such run."}, "notes": ["The response has local fields but no excitons, and keeps r²SCAN's own gap, which is about 0.1 eV on its k-mesh, though a mesh can miss the band edges.", "Copper's filled 3d levels lie too high in r²SCAN, which often makes the gap far too narrow, so the electrons' response may be several times too large.", "A direction in square brackets is a lattice vector's.", "Where a cation has a lone pair, as Pb, Bi and Sn can, r²SCAN can greatly overstate the polar distortion, as it did in PbTiO₃ and Sn₂P₂S₆.", "The remaining notes are on the crystal's structure and ground state.", "r²SCAN puts Cu's and Ag's filled d levels too high, so such a compound's gap is typically 0.6 to 1.1 eV too narrow, and can close."], "caution": "Some of these results are doubtful; see the notes after them.", "structure": {"cell": {"a": 8.172, "b": 8.185, "c": 6.962, "beta": 125.59}, "sites": [["Cu", "4b", 0, 0.2357, 0], ["Cd", "2a", 0.4854, 0, 0.4789], ["Sn", "2a", 0.9977, 0, 0.4849], ["Se", "2a", 0.6104, 0, 0.2018], ["Se", "4b", 0.1355, 0.2452, 0.7686], ["S", "2a", 0.0995, 0, 0.2129]], "relaxed_in": "r²SCAN", "starting_structure": "a calculated one from the Open Quantum Materials Database"}, "values": {"powder_d_pm_per_V": null, "largest_d_with_pump_and_harmonic_polarised_alike_pm_per_V": null}, "ground_state": {"method": "r²SCAN", "program": "dft", "energy_above_hull_meV_per_atom": 13, "magnetic_order": "none"}, "notes_on_the_results": {"notes": ["This run failed a check, so its figures are only in these notes, as calculated, and aren't given as values. In r²SCAN the gap is only 0.07 eV, under our limit of 0.3 eV, below which a response of third order may be far off. In r²SCAN the least direct gap is only 0.07 eV, under our limit of 0.7 eV, below which a response of third order depends strongly on the gap, and may not be converged.", "d = χ⁽²⁾/2 in pm/V, with x along a, y along b and z normal to both: d₃₃ = −13953, d₃₁ = −12383, d₁₁ = +5673, d₁₃ = −3186, d₃₂ = −2446, d₁₂ = +995, and symmetry gives the rest.", "Kurtz and Perry's root mean square over orientations, as for a powder, is 11829 pm/V. With the pump and its harmonic polarised alike, d reaches 20297 pm/V, along [101].", "The electrons' refractive index at low frequency is 3.702 for light polarised along b; 3.769 at θ = 75° from z and φ = 180° from x; 3.967 at θ = 15° from z and φ = 0° from x (x lies along a, and z is normal to a and b). Miller's ratio, the powder's d over the cube of the mean susceptibility of 13.6, is 4.754 pm/V. The run bounds its own numerical error at 14.0 pm/V in an entry of d.", "Spin–orbit coupling, which this response leaves out, closes the crystal's calculated gap, and if it closes the real one these values don't hold."]}, "run_times": {"this_property": ["r²SCAN DFPT Raman tensors and χ⁽²⁾ with their ground state (8 atoms, 4×4×4 k-mesh, 567-point k-mesh for the density and further k-points of its own for the field's response): 35 min on 16 vCPUs (AMD EPYC)."]}}